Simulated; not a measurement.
{"formula": "C24H20AsI", "space_group": "I-4", "property": "relaxed structure and formation energy", "method": {"name": "r²SCAN+rVV10", "program": "dft", "known_error": "On molecular and organic crystals with hydrogen in our tests, none with a Hubbard U, it put 14 formation energies 0.1 eV per atom below their measured enthalpies, and made volumes 5% too small, on average. Its competing phases and elements may have used any of our builds. Put on one zero, their energies agreed within 0.13 meV per atom in nine of ten, but about one magnetic run in fifty ended in another state."}, "notes": ["The values with spin–orbit coupling rest on a further run, with no atom moved. All the others leave it out.", "The hull is built from a list of measured and predicted phases of these elements, in the same method. Most of those were relaxed by a learned potential and then loosely by DFT, which in a few left the potential's cell as it was.", "The formation energy leaves out zero-point energy, which matters with so much hydrogen.", "The cohesive energy is relative to free atoms, and not to free molecules.", "An organic compound can lie far above the hull and still keep, since its bonds change only over high barriers.", "The groups are judged by their atoms' distances, and leave out bonds to metals.", "A label such as C1 counts that element's sites, in the structure's order.", "Our list of phases has no other structure of this formula, so none was compared.", "In a crystal of molecules, the gap in r²SCAN+rVV10 was typically 35 to 45% narrower than by G₀W₀ in our tests.", "With spin–orbit coupling a gap in r²SCAN+rVV10 is usually too narrow, so it needn't be nearer the real one than the gap without."], "values": {"formation_energy_eV_per_atom": 0.037, "energy_above_hull_meV_per_atom": 183, "cohesive_energy_eV_per_atom": 5.1, "band_gap_eV": 2.44, "gap_is_direct": true, "least_direct_gap_eV": 2.44, "density_g_per_cm3": 1.76, "volume_Å3_per_atom": 10.44, "magnetic_order": "none", "formation_energy_with_spin_orbit_eV_per_atom": 0.038, "band_gap_with_spin_orbit_eV": 2.18, "least_direct_gap_with_spin_orbit_eV": 2.18, "covalent_groups_of_non_metals_per_formula_unit": {"C24H20As": 1}, "dimensions_of_bonding": 0, "is_polar": false, "nearest_neighbours_Å": {"C–H": 1.08, "C–C": 1.39, "C–As": 1.91, "H–I": 3.42}, "neighbours": {"C1, C2, C4, C5 and C6": "1 H at 1.08 to 1.09 Å and 2 C at 1.39 Å (C–C–C 119 to 120°)", "C3": "2 C at 1.39 Å (121° apart) and 1 As at 1.91 Å", "H1, H2, H3, H4 and H5": "1 C at 1.08 to 1.09 Å", "As": "4 C at 1.91 Å", "I": "8 H (4 at 3.42 and 4 at 3.45 Å)"}, "lowest_mixture_of_other_formulas": [{"formula": "CH4", "space_group": "I-43m", "share_of_atoms": 0.543, "formation_energy_eV_per_atom": -0.258, "structure_is_from": "the Materials Project"}, {"formula": "C", "share_of_atoms": 0.413}, {"formula": "AsI3", "space_group": "R-3", "share_of_atoms": 0.029, "formation_energy_eV_per_atom": -0.198, "structure_is_from": "the Materials Project"}, {"formula": "As", "share_of_atoms": 0.015}], "energy_above_that_mixture_meV_per_atom": 183}, "measured": ["Measured at 294 K: a = 12.174 Å and c = 6.885 Å (Dean et al., Acta Crystallographica C, 2003; COD 2013598). The relaxed volume is 5.9% smaller. In the measured cell, the relaxed fractional coordinates put every atom but H within 0.15 Å of its measured place, and every H within 0.26 Å. A measured place of H is often rough, above all where it was found with X-rays, which hardly see H and put it too near the atom that it is bonded to.", "Measured: volume 11.09 Å³/atom (294 K, diffraction)."], "structure": {"cell": {"a": 11.993, "c": 6.676}, "sites": [["C", "8g", 0.0457, 0.2175, 0.8339], ["C", "8g", 0.0644, 0.8422, 0.2945], ["C", "8g", 0.0751, 0.105, 0.833], ["C", "8g", 0.0977, 0.2893, 0.6996], ["C", "8g", 0.1378, 0.7885, 0.423], ["C", "8g", 0.1798, 0.2494, 0.5711], ["H", "8g", 0.0228, 0.1819, 0.2932], ["H", "8g", 0.0164, 0.7504, 0.9366], ["H", "8g", 0.0731, 0.3762, 0.6932], ["H", "8g", 0.1075, 0.7216, 0.5168], ["H", "8g", 0.1947, 0.7184, 0.0359], ["As", "2a", 0, 0, 0], ["I", "2c", 0, 0.5, 0.25]], "relaxed_in": "r²SCAN+rVV10", "before_relaxation": {"source": "a measured one from the Crystallography Open Database", "space_group": "I-4", "cell": {"a": 12.174, "c": 6.885}, "sites": [["C", "8g", 0.0416, 0.2143, 0.8395], ["C", "8g", 0.0675, 0.8484, 0.2883], ["C", "8g", 0.072, 0.1049, 0.8385], ["C", "8g", 0.0917, 0.2869, 0.7118], ["C", "8g", 0.1407, 0.7987, 0.4155], ["C", "8g", 0.1709, 0.2494, 0.5858], ["H", "8g", 0.0117, 0.1733, 0.2884], ["H", "8g", 0.0161, 0.7591, 0.9315], ["H", "8g", 0.0702, 0.3662, 0.7114], ["H", "8g", 0.1144, 0.741, 0.5078], ["H", "8g", 0.198, 0.7068, 0.006], ["As", "2a", 0, 0, 0], ["I", "2c", 0, 0.5, 0.25]]}}, "notes_on_the_results": {"notes": ["DFT reaches this structure both by itself and after a learned potential has taken the relaxation's first steps. No distortion of lower symmetry was looked for, except any that an order of spins or orbitals brings, so the crystal may be unstable against one.", "Its volume ends 6% smaller than in the measured structure from which it began. The calculation leaves out thermal and zero-point expansion.", "The strongest bonds, judged by their lengths, form separate C₂₄H₂₀As groups and single I atoms, and the shortest contact between those is H–H at 2.27 Å. That joins two of one kind of part, and not parts of different kinds. Between atoms other than H it is C–C at 3.50 Å.", "The formation energy is relative to graphite, H₂ molecules, grey As and solid I₂.", "No moments survive from a start with parallel spins.", "The band gap is direct, at the zone-boundary point k = (0.5, 0.5, 0.5). The conduction bands are as low at a point near k = (0.05, 0.05, 0.47), to within 0.01 eV. Here k is in the reciprocal axes of the conventional cell."]}, "run_times": {"relaxation_and_ground_state": ["The learned potential PET-MAD, first guess at the structure, which DFT may not use (46 atoms): 17 s on 4 vCPUs (Intel Xeon).", "r²SCAN+rVV10 single point, 3 runs (46 atoms): from 10 s (3×3×3 k-mesh) to 17 s (24 k-points, spin-polarised) on 16 vCPUs (AMD EPYC), summing to 38 s.", "r²SCAN+rVV10 relaxation, 4 runs (46 atoms): from 13 s (3×3×3 k-mesh, 6 steps) to 22 s (24 k-points, 11 steps) on 16 vCPUs, summing to 66 s.", "r²SCAN+rVV10 single point with band energies, 3 runs (46 atoms, 24 k-points): from 12 s (bands at 17 k-points) to 21 s (bands at 38 k-points) on 16 vCPUs (AMD EPYC), summing to 50 s.", "r²SCAN+rVV10+SOC single point with band energies, 2 runs (46 atoms, 3×3×3 k-mesh): 17 s (bands at 10 k-points) and 18 s (with a search for the band edges over many further k-points) on 16 vCPUs (AMD EPYC).", "Together these used 52 vCPU-minutes."]}}